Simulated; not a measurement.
{"formula": "NaTl2AcBr6", "space_group": "P2_1/c", "property": "electric field gradients and quadrupole couplings", "method": {"name": "r²SCAN+rVV10", "program": "dft", "known_error": "In our tests on 74 crystals, 83 quadrupole couplings of various elements lay typically 10% from the measured ones, and within 25% four times in five, though small ones can be far off."}, "notes": ["The gradients are for atoms at rest. Vzz is the tensor's principal value of largest size. A coupling is the size of eQVzz/h, for the isotope's tabulated quadrupole moment Q (Stone, IAEA, INDC(NDS)-0833, 2021). A site's number counts its element's sites in the structure's order.", "Spin–orbit coupling is left out, which can move the gradients at and beside Tl. In our tests it moved some heavy elements' by next to nothing, and Bi's in Bi₂Se₃ by over half.", "We haven't compared a gradient at Tl and Ac with measurement, so the known error doesn't cover it.", "The remaining notes are on the crystal's structure and ground state.", "Without spin–orbit coupling, the gap in r²SCAN+rVV10 of a halide of Tl or Pb is typically about 10% too narrow.", "With spin–orbit coupling a gap in r²SCAN+rVV10 is usually too narrow, so it needn't be nearer the real one than the gap without."], "caution": "Some of these results are doubtful; see the notes after them.", "values": {"sites": {"Na": {"Vzz_1e21_V_per_m2": 0.21, "asymmetry": 0.56, "isotope": "23Na", "quadrupole_coupling_size_MHz": 0.524, "highest_NQR_line_MHz": 0.275}, "Tl": {"Vzz_1e21_V_per_m2": -4.53, "asymmetry": 0.83}, "Ac": {"Vzz_1e21_V_per_m2": 3.93, "asymmetry": 0.59}, "Br1": {"Vzz_1e21_V_per_m2": 3.27, "asymmetry": 0.12, "Vzz_axis": "towards a neighbouring Na", "isotope": "79Br", "quadrupole_coupling_size_MHz": 24.4, "highest_NQR_line_MHz": 12.2}, "Br2": {"Vzz_1e21_V_per_m2": 5.61, "asymmetry": 0.47, "Vzz_axis": "towards a neighbouring Ac", "isotope": "79Br", "quadrupole_coupling_size_MHz": 41.9, "highest_NQR_line_MHz": 21.7}, "Br3": {"Vzz_1e21_V_per_m2": -5.59, "asymmetry": 0.28, "Vzz_axis": "at 71° to its shortest bond (to Na)", "isotope": "79Br", "quadrupole_coupling_size_MHz": 41.7, "highest_NQR_line_MHz": 21.2}}}, "structure": {"cell": {"a": 7.466, "b": 8.328, "c": 13.193, "beta": 122.74}, "sites": [["Na", "2a", 0, 0, 0], ["Tl", "4e", 0.2061, 0.0957, 0.746], ["Ac", "2d", 0.5, 0, 0.5], ["Br", "4e", 0.1069, 0.186, 0.4424], ["Br", "4e", 0.2657, 0.6834, 0.4398], ["Br", "4e", 0.3751, 0.0364, 0.2418]], "relaxed_in": "r²SCAN+rVV10", "starting_structure": "a calculated one from the Alexandria database"}, "ground_state": {"method": "r²SCAN+rVV10", "program": "dft", "energy_above_hull_meV_per_atom": 61, "magnetic_order": "none"}, "notes_on_the_results": {"notes": ["By Löwdin's projections, Br1's p orbital along the axis of Vzz holds 1.79 electrons, and the two across it 1.81 each on average; Br2's p orbital along the axis of Vzz holds 1.76 electrons, and the two across it 1.83 each on average; Br3's p orbital along the axis of Vzz holds 1.84 electrons, and the two across it 1.78 each on average. These counts move charge from anions to cations, so they compare only between sites with like neighbours, and to about 0.03 electron. In our tests an imbalance of under 0.2 electron followed the gradient poorly.", "Where the asymmetry is near 1, Vzz's sign and axis say little."]}, "run_times": {"this_property": ["r²SCAN+rVV10 single point with electric field gradients (20 atoms, 60 k-points): 37 s on 16 vCPUs (Intel Xeon).", "r²SCAN+rVV10 single point (20 atoms, 60 k-points): 46 s on 16 vCPUs (Intel Xeon).", "Together these used 22 vCPU-minutes."]}}